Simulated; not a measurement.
{"formula": "BaZnGeSe4", "space_group": "Ama2", "property": "orbital make-up of the electronic states", "method": {"name": "r²SCAN+rVV10, with Löwdin's projections of the states", "program": "our DFT code", "known_error": "In our tests on 61 crystals, our DFT code and VASP agreed within 0.05 eV on a centre and 1 point on a share nine times in ten, but another choice of orbitals often changes a share by 10 to 60% of itself, and typically moves a centre by 0.1 eV, or by 0.3 for an early metal's d and 0.7 for a metal's p."}, "notes": ["Our DFT code projects the states on free atoms' orbitals, made orthogonal by Löwdin's method, and our own script averages over energy, so counts and shares are approximate.", "A shell's centre is the mean energy of the middle 80% of its filled states, over all its element's atoms, and its marks are the means around their 10% and 90% points. Its count includes its share of the bonds, so a formally empty shell has one too.", "In our tests against measurement (in arXiv:1505.05245 and arXiv:2007.11150), r²SCAN put the d states of Zn and Cd 1.6 to 3.2 eV too high.", "Energies are from the valence-band top, and states are counted down to −17 eV. A shell may have gaps between its marks, so its centre is a mean and needn't be a level. Weight in a distant band can pull a mark far out, and the centre too.", "The shares of the highest filled and the lowest empty state are means over any states that are degenerate with them. Those within 0.3 eV can differ, since a flatter band nearby can outweigh that state.", "The rest of the states lies in shells that aren't named, such as most elements' outer s, or in no orbital, as between the atoms. Most metals' empty p shells aren't projected on, so their neighbours' counts and shares take in part of that weight.", "The empty d shell of Ba is projected on for the shares, and not for the counts.", "The d shell of Ba is wide enough to take in part of the neighbours' states, so its weight in the filled states can be too high.", "These states are calculated without spin–orbit coupling, which would split Ba 5p and Se 4p.", "The remaining notes are on the crystal's structure and ground state.", "The gap in r²SCAN+rVV10 is typically 20 to 30% too narrow, by our tests."], "values": {"filled_shells": {"Ba 5p": {"electrons_per_atom": 6.0, "centre_eV": -12.12, "lower_mark_eV": -12.8, "upper_mark_eV": -11.5}, "Zn 3d": {"electrons_per_atom": 10.0, "centre_eV": -5.96, "lower_mark_eV": -6.1, "upper_mark_eV": -5.7}, "Ge 4s": {"electrons_per_atom": 1.3, "centre_eV": -9.14, "lower_mark_eV": -13.7, "upper_mark_eV": -6.5}, "Ge 4p": {"electrons_per_atom": 2.3, "centre_eV": null, "lower_mark_eV": null, "upper_mark_eV": -2.2}, "Se 4p": {"electrons_per_atom": 4.8, "centre_eV": -1.73, "lower_mark_eV": -4.6, "upper_mark_eV": -0.4}}, "shares_within_0.3_eV_of_the_valence_band_top_percent": {"Se 4p": 93, "Zn 3d": 2, "Ba 5d": 2, "Ge 4p": 1, "the rest": 3}, "shares_within_0.3_eV_of_the_conduction_band_bottom_percent": {"Se 4p": 41, "Ge 4s": 29, "Ba 5d": 18, "Ge 4p": 1, "the rest": 11}, "shares_of_the_highest_filled_state_percent": {"Se 4p": 96, "Zn 3d": 2, "the rest": 2}, "shares_of_the_lowest_empty_state_percent": {"Se 4p": 38, "Ge 4s": 30, "Ba 5d": 20, "the rest": 12}}, "structure": {"cell": {"a": 11.321, "b": 11.262, "c": 6.266}, "sites": [["Ba", "4a", 0, 0, 0], ["Zn", "4b", 0.25, 0.2455, 0.4927], ["Ge", "4b", 0.25, 0.2602, 0.9944], ["Se", "4b", 0.25, 0.0908, 0.7664], ["Se", "4b", 0.25, 0.4178, 0.7475], ["Se", "8c", 0.0867, 0.2548, 0.2306]], "relaxed_in": "r²SCAN+rVV10", "starting_structure": "a calculated one from the Open Quantum Materials Database"}, "ground_state": {"method": "r²SCAN+rVV10", "program": "our DFT code", "energy_above_hull_meV_per_atom": 0, "magnetic_order": "none"}, "notes_on_the_results": {"notes": ["Part of Ge 4p lies far down, among the s bands, which pull its lower mark down to −12.5 eV, and can pull its centre too, which comes out at −5.36 eV, so neither is given as a value.", "The highest energy at which Ba 5p holds most of the states is −11.36 eV, and the next band begins 4.00 eV above that."]}, "run_times": {"this_property": ["Our DFT code, r²SCAN+rVV10 single point with density of states, 2 runs (14 atoms, 75 k-points, 500-point k-mesh for the density of states): 64 s each on 16 vCPUs (AMD EPYC).", "Of these, the runs added for the analysis of the shells (methods run: r²SCAN+rVV10) used 17 vCPU-minutes.", "Of these, the runs added for the analysis of the band edges (methods run: r²SCAN+rVV10) used 17 vCPU-minutes.", "A calculation may also rest on runs that weren't added for it."]}}